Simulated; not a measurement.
{"series": "Films of LiAg (space group Pm-3m) with diffuse faces", "what_changes": "the face and the current's direction", "about": "These values are gathered from the members' own records, and the series may have further members that aren't given here. A pair of members is compared in the methods that have both. The methods disagree on it if two put it in opposite orders, each by more than any stated margin, and it's otherwise too close to tell if one is within that margin. Signs are counted likewise. A percentage is null where the mean size is within the margin. Agreement between methods doesn't show that they're right.", "quantities": [{"quantity": "the resistivity at 10 nm and 295 K, in µΩ cm", "methods_and_checks": ["Plane-wave PAW DFT, on perfect crystals, each at its functional's own 0 K lattice. Each film or square line is a flawless single crystal at 295 K, with the bulk's bands, and with walls that are assumed to scatter every electron diffusely. Grain boundaries, liners, surface states and confinement are left out, so the narrowest widths only show that model's limit. It's solved in the relaxation-time approximation, in which each state takes the transport time of the nearest patch of the Fermi surface in the bulk's full Boltzmann solution for scattering by phonons. A mean is over 192 evenly spread orientations, as for long grains in series. This model passed its lab check on elemental metals' films. With diffuse faces the main method differed from 16 measured rises in resistivity of thin single-crystal films, of 6 elemental metals and nearly all from one laboratory, by 39% on average (12 too low), where our limit for passing is 50%, and gave about half of the one magnet's. It differed from 12 less certain values by a factor of 1.5 on average. An earlier study of this model missed a stricter limit on more films. Lines are unchecked. No compound has a firm check. The indices count a conventional cell whose a, b and c are 3.14, 3.14 and 3.14 Å."], "members": [{"member": "(001), with the current along [100]", "r²SCAN": 11.4, "PBEsol": 10.8, "RPBE": 11.8, "r²SCAN with spin–orbit coupling": 11.7}, {"member": "(001), with the current at right angles to [100]", "r²SCAN": 11.4, "PBEsol": 10.8, "RPBE": 11.8, "r²SCAN with spin–orbit coupling": 11.7}, {"member": "(110), with the current along [001]", "r²SCAN": 10.5, "PBEsol": 9.87, "RPBE": 10.8, "r²SCAN with spin–orbit coupling": 10.7}, {"member": "(110), with the current at right angles to [001]", "r²SCAN": 13.1, "PBEsol": 12.5, "RPBE": 12.7, "r²SCAN with spin–orbit coupling": 13.4}, {"member": "(111), with the current along [10-1]", "r²SCAN": 14.2, "PBEsol": 13.7, "RPBE": 14.1, "r²SCAN with spin–orbit coupling": 14.6}, {"member": "(111), with the current at right angles to [10-1]", "r²SCAN": 14.2, "PBEsol": 13.7, "RPBE": 14.1, "r²SCAN with spin–orbit coupling": 14.6}], "agreement": {"margin": 0.1, "all methods": {"on_each_member's_sign": {"agree": 6, "disagree": 0}, "on_each_pair's_order": {"agree": 13, "disagree": 0, "too_close_to_tell": 2}}, "PBEsol against r²SCAN": {"on_each_member's_sign": {"agree": 6, "disagree": 0}, "on_each_pair's_order": {"agree": 13, "disagree": 0, "too_close_to_tell": 2}, "mean_difference": -0.572, "mean_absolute_difference_as_percent_of_the_mean_size": 4.6, "mean_absolute_difference_in_changes_between_members_as_percent_of_their_mean_size": 3.3}, "RPBE against r²SCAN": {"on_each_member's_sign": {"agree": 6, "disagree": 0}, "on_each_pair's_order": {"agree": 13, "disagree": 0, "too_close_to_tell": 2}, "mean_difference": 0.0833, "mean_absolute_difference_as_percent_of_the_mean_size": 2.3, "mean_absolute_difference_in_changes_between_members_as_percent_of_their_mean_size": 20.6}, "r²SCAN with spin–orbit coupling against r²SCAN": {"on_each_member's_sign": {"agree": 6, "disagree": 0}, "on_each_pair's_order": {"agree": 13, "disagree": 0, "too_close_to_tell": 2}, "mean_difference": 0.317, "mean_absolute_difference_as_percent_of_the_mean_size": 2.5, "mean_absolute_difference_in_changes_between_members_as_percent_of_their_mean_size": 4.5}}}]}